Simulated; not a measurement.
{"formula": "NaCrF6", "space_group": "Pnma", "property": "surface energy and band edges", "of": {"face": "(1 0 1)", "termination": "F, with 2 F at 1.30 Å and Na2Cr at 1.70 Å beneath it as cut"}, "method": {"name": "r²SCAN+U (U = 1 eV on Cr) on a slab", "program": "dft", "known_error": "Magnets with a gap are untested, and on ten faces of other crystals ionisation energies were on average 0.8 eV too low in r²SCAN and 0.4 eV off in HSE06, and up to 1.7 and 1.1 too low. No slab in those tests had a U."}, "notes": ["The slab was started in the crystal's magnetic order, and no other was tried at the face.", "The band edges are the crystal's own, and leave out the face's states in the gap.", "The moments are sizes, for each element's outermost atoms, however deep those lie. Each is within a sphere whose radius is about 0.4 of its atom's shortest bond, so a change in that bond at the face changes the value by that alone.", "The cut isn't flat, but goes round some atoms.", "The cut breaks 11.3 Na–F (2.30 to 2.46 Å) bonds per nm², for the two new faces together.", "In the slab's middle, the orbitals that have a U started from the crystal's own filling. Near its faces they went on from a thinner slab's, which had started from that too. The free atoms were slightly shaken. The outer ions' other fillings weren't searched, and one may lie lower.", "The slab is bare and stoichiometric. A learned potential (PET-OMat) chose its cut and starting positions, from which r²SCAN+U relaxed it, with its middle held. A reconstruction may have been missed.", "The remaining notes are on the crystal's structure and ground state.", "In our tests on five chlorides and bromides, the gap in r²SCAN with a U was up to 1.5 eV too narrow. We have tested no fluoride, whose gap may be several eV too narrow.", "r²SCAN+U can choose the wrong magnetic order, or give one to a crystal that really has none."], "caution": "The crystal's structure or ground state is in some doubt; see the notes after the results.", "structure": {"cell": {"a": 9.417, "b": 5.836, "c": 7.603}, "sites": [["Na", "4c", 0.0028, 0.25, 0.1651], ["Cr", "4c", 0.23, 0.25, 0.6169], ["F", "4c", 0.1653, 0.25, 0.4003], ["F", "4c", 0.305, 0.25, 0.8217], ["F", "8d", 0.1072, 0.0339, 0.6749], ["F", "8d", 0.1419, 0.5365, 0.0494]], "relaxed_in": "r²SCAN+U (U = 1 eV on Cr)", "starting_structure": "a calculated one from the Materials Project", "slab": {"atoms": 96, "thickness_A": 17.7, "surface_cell": {"a": 5.84, "b": 12.1, "gamma": 90.0}}}, "values": {"surface_energy_J_per_m2": 0.18, "ionisation_energy_eV": 8.54, "electron_affinity_eV": 7.64, "gap_at_face_eV": 0.63, "filled_surface_states_above_valence_top_eV": 0.28, "tensile_surface_stress_averaged_over_directions_N_per_m": 0.3, "outer_atoms_move_out_from_slab_middle_A": {"F": 0.15}, "moment_within_spheres_of_topmost_atoms_μB": {"Cr": 0.84}, "their_moment_within_spheres_in_the_crystal_μB": {"Cr": 0.85}}, "ground_state": {"method": "r²SCAN+U", "program": "dft", "energy_above_hull_meV_per_atom": 0, "magnetic_order": "ferromagnetic", "kind_of_order_is_decided_in_this_method": false}, "notes_on_the_results": {"notes": ["A calculation of the band edges in HSE06 failed.", "Another cut of this face gives 0.16 J/m².", "The remaining notes are on the crystal's structure and ground state.", "The magnetic order is undecided, since the lowest states are too close to rank with confidence.", "The gap depends on the order: in r²SCAN+U and on the same k-points, another state, with opposed spins and no net moment, has a gap that is 0.13 eV wider."]}, "run_times": {"this_property": ["The learned potential PET-OMat, first guess at the structure, which DFT may not use (32 atoms): 13 s on 4 vCPUs (AMD EPYC).", "The learned potential PET-OMat, screening and relaxations of candidate slabs, 4 runs: from 4.9 min (at most 96 atoms, 1 face) to 12 min (at most 96 atoms, 10 faces) on 16 vCPUs (AMD EPYC), summing to 28 min.", "r²SCAN+U relaxation in a fixed cell, 12 runs (spin-polarised): from 1.7 min (32 atoms, 75 k-points, 5 steps) to 37 min (96 atoms, 8 k-points, cell with vacuum, 15 steps) on 16 vCPUs (AMD EPYC), summing to 97 min.", "r²SCAN+U single point, 15 runs (spin-polarised): from 17 s (32 atoms, 90 k-points) to 14 min (96 atoms, 30 k-points, cell with vacuum) on 16 vCPUs, summing to 34 min.", "r²SCAN+U single point with band energies, 4 runs (spin-polarised): from 12 s (32 atoms, 54 k-points, bands at 1 k-point) to 6.8 min (96 atoms, 15 k-points, bands at 22 k-points, cell with vacuum) on 16 vCPUs (AMD EPYC), summing to 18 min.", "r²SCAN+U single point with band energies (32 atoms, 24 k-points, bands at 1 k-point, spin-polarised): 62 s on 4 vCPUs (Intel Xeon).", "HSE06 single point with band energies (32 atoms, 24 k-points, bands at 3 k-points, spin-polarised): 59 s on 16 vCPUs (AMD EPYC).", "HSE06 single point, with its SCF unconverged, 3 runs (64 atoms, 6 k-points, spin-polarised, cell with vacuum): 9.9 to 14 min each on 16 vCPUs (AMD EPYC), summing to 34 min.", "HSE06 single point, unfinished, 3 runs (64 atoms, 6 k-points, spin-polarised, cell with vacuum): 6.7 h each on 16 vCPUs (AMD EPYC), summing to 20 h.", "Together these used 376 vCPU-hours.", "These runs were for 5 cuts of its faces together."]}}